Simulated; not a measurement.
{"formula": "YCo2Zn9", "space_group": "I4_1/amd", "property": "relaxed structure and formation energy", "method": {"name": "r²SCAN", "program": "dft", "known_error": "On magnetic metals in our tests, it missed measured formation enthalpies by 0.08 eV per atom and volumes by 2% on average. Its competing phases and elements may have used any of our builds. Put on one zero, their energies agreed within 0.13 meV per atom in nine of ten, but about one magnetic run in fifty ended in another state."}, "notes": ["A learned potential took the relaxation's first steps, and DFT finished it. No distortion of lower symmetry was looked for, except any that an order of spins or orbitals brings, so the crystal may be unstable against one.", "The hull is built from a list of measured and predicted phases of these elements, in the same method. Most of those were relaxed by a learned potential and then loosely by DFT, which in a few left the potential's cell as it was.", "In our tests the cohesive energies of 22 transition metals missed by 0.4 eV per atom on average, and a compound carries its elements' errors in proportion.", "The states at the Fermi level are averaged over about 0.1 eV.", "A label such as Zn1 counts that element's sites, in the structure's order.", "The formation energy is relative to hcp Y (ferromagnetic in r²SCAN, unlike the real metal; the moments lower that metal by about 40 meV per Y atom), ferromagnetic fcc Co (lower in r²SCAN than its usual form) and hcp Zn.", "Our list of phases has no other structure of this formula, so none was compared.", "r²SCAN puts the magnetic metals Cr, Fe and Co too low in energy beside many of their compounds, so one that has been made can seem unstable, most of all where that element is among its competing phases. In our tests, the formation energies of CoSb, Co₂P, Zr₂Co, HfCo₂, FeGe, FeSi and Cr₃Si lay about 0.1 to 0.2 eV per atom above measured ones, but those of Pt's alloys with Cr or Fe (CrPt₃, FePt, FePt₃ and Fe₃Pt) lay about as far below.", "r²SCAN can give a metal moments that are too large, or that the real one lacks, and can choose the wrong order."], "values": {"formation_energy_eV_per_atom": -0.175, "energy_above_hull_meV_per_atom": 54, "cohesive_energy_eV_per_atom": 2.41, "band_gap_eV": 0.0, "states_at_fermi_level_per_eV_per_atom": 0.35, "unenhanced_sommerfeld_coefficient_mJ_per_K2_per_mol_of_atoms": 0.83, "density_g_per_cm3": 7.48, "volume_Å3_per_atom": 14.7, "magnetic_order": "antiferromagnetic", "kind_of_order_is_decided_in_this_method": true, "net_moment_μB_per_formula_unit": 0.0, "dimensions_of_bonding": 3, "is_polar": false, "nearest_neighbours_Å": {"Co–Zn": 2.48, "Y–Zn": 3.21}, "neighbours": {"Y": "18 Zn (8 at 3.21, 8 at 3.31 and 2 at 3.33 Å) and 4 Co at 3.59 Å", "Co": "10 Zn (4 at 2.48, 4 at 2.53 and 2 at 2.70 Å) and 2 Y at 3.59 Å", "Zn1": "4 Co at 2.70 Å, 8 Zn at 2.76 Å and 2 Y at 3.33 Å", "Zn2": "2 Co at 2.48 and 2.53 Å, 8 Zn at 2.51 to 2.80 Å and 2 Y at 3.21 and 3.31 Å"}, "lowest_mixture_of_other_formulas": [{"formula": "Y2Zn17", "space_group": "R-3m", "share_of_atoms": 0.792, "formation_energy_eV_per_atom": -0.283, "structure_is_from": "the Materials Project"}, {"formula": "Co", "share_of_atoms": 0.139}, {"formula": "Co2Zn3", "space_group": "P4_132", "share_of_atoms": 0.069, "formation_energy_eV_per_atom": -0.069, "structure_is_from": "our own calculations"}], "energy_above_that_mixture_meV_per_atom": 54}, "structure": {"origin_choice": 2, "cell": {"a": 10.292, "c": 6.663}, "sites": [["Y", "4a", 0, 0.75, 0.125], ["Co", "8d", 0, 0, 0.5], ["Zn", "4b", 0, 0.25, 0.375], ["Zn", "32i", 0.1217, 0.0447, 0.1856]], "relaxed_in": "r²SCAN", "before_relaxation": {"source": "a calculated one from the Alexandria database", "space_group": "I4_1/amd", "origin_choice": 2, "cell": {"a": 10.326, "c": 6.762}, "sites": [["Y", "4a", 0, 0.75, 0.125], ["Co", "8d", 0, 0, 0.5], ["Zn", "4b", 0, 0.25, 0.375], ["Zn", "32i", 0.1214, 0.0462, 0.1868]]}}, "run_times": {"relaxation_and_ground_state": ["The learned potential PET-OMat, first guess at the structure, which DFT may not use (24 atoms): 7 s on 4 vCPUs (AMD EPYC).", "r²SCAN single point, 2 runs (24 atoms): 12 s (96 k-points, light settings) and 30 s (32 k-points, spin-polarised) on 4 vCPUs (Intel Xeon).", "r²SCAN single point, 13 runs (spin-polarised): from 17 s (24 atoms, 96 k-points, light settings) to 5.0 min (48 atoms, 108 k-points, light settings) on 16 vCPUs, summing to 18 min.", "r²SCAN relaxation, 3 runs (24 atoms, spin-polarised): from 25 s (108 k-points, 5 steps) to 49 s (256 k-points, 2 steps) on 16 vCPUs, summing to 1.9 min.", "r²SCAN single point with band energies (24 atoms, 256 k-points, bands at 133 k-points, spin-polarised): 1.9 min on 16 vCPUs (Intel Xeon).", "Together these used 5.8 vCPU-hours."]}}